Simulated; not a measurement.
{"formula": "Bi3SbSe6", "space_group": "P2_1/m", "property": "Mössbauer parameters", "of": {"nucleus": "121Sb"}, "method": {"name": "r²SCAN+rVV10", "program": "dft", "known_error": "In our tests its isomer shifts missed 16 measured ones by 0.5 mm/s on average, and its quadrupole couplings missed 83 measured ones of various elements, three of them Sb's, by 10% in the median."}, "notes": ["The parameters are for atoms at rest. Velocities are for the γ ray of 37.13 keV. The coupling is eQVzz, for the ground level's tabulated quadrupole moment Q of −543 mb (Stone, IAEA, INDC(NDS)-0833, 2021).", "The isomer shift is against InSb, from the density at the nucleus by a straight line that is fitted to the measured shifts of 16 sites. In our tests that line put InSb itself at +0.47 mm/s, and not at zero. How well it ranks similar crystals hasn't been tested.", "Spin–orbit coupling is left out, which can move the gradients at and beside Bi and Sb. In our tests it moved some heavy elements' by next to nothing, and Bi's in Bi₂Se₃ by over half.", "The remaining notes are on the crystal's structure and ground state.", "The ground state's band edges weren't searched for again with spin–orbit coupling, so its gap with that may be too wide. The ground state's two gaps alone don't show whether spin–orbit coupling has inverted the bands.", "Without spin–orbit coupling, the gap in r²SCAN+rVV10 of a compound of Pb, Bi or Po can be far wider than the real one, as it is in PbTe and Bi₂Te₃.", "With spin–orbit coupling a gap in r²SCAN+rVV10 is usually too narrow, unless the bands are inverted, so it needn't be nearer the real one than the gap without."], "values": {"sites": {"Sb": {"isomer_shift_mm_per_s": -5.84, "quadrupole_coupling_mm_per_s": 6.85, "Vzz_1e21_V_per_m2": -15.6, "asymmetry": 0.14, "Vzz_axis": "at 30° to its shortest bond (to Se)"}}}, "structure": {"cell": {"a": 12.197, "b": 4.093, "c": 12.313, "beta": 107.94}, "sites": [["Bi", "2e", 0.0451, 0.25, 0.3364], ["Bi", "2e", 0.4246, 0.25, 0.8526], ["Bi", "2e", 0.6528, 0.25, 0.5692], ["Sb", "2e", 0.8157, 0.25, 0.0231], ["Se", "2e", 0.0349, 0.25, 0.8861], ["Se", "2e", 0.2344, 0.25, 0.2616], ["Se", "2e", 0.3906, 0.25, 0.0688], ["Se", "2e", 0.431, 0.25, 0.608], ["Se", "2e", 0.752, 0.25, 0.2088], ["Se", "2e", 0.8702, 0.25, 0.5069]], "relaxed_in": "r²SCAN+rVV10", "starting_structure": "a calculated one from the Alexandria database"}, "ground_state": {"method": "r²SCAN+rVV10", "program": "dft", "energy_above_hull_meV_per_atom": 24, "magnetic_order": "none"}, "notes_on_the_results": {"notes": ["By Löwdin's projections, Sb's valence shell holds 1.88 s and 2.48 p electrons, of which the p orbital along the axis of Vzz holds 0.91 electrons, and the two across it 0.79 each on average. These counts move charge from anions to cations, so they compare only between sites with like neighbours, and to about 0.03 electron. In our tests an imbalance of under 0.2 electron followed the gradient poorly. In a few test crystals an s electron was worth about −19 mm/s of shift, and a p electron +1."]}, "run_times": {"this_property": ["r²SCAN+rVV10 single point with electric field gradients (20 atoms, 81 k-points): 21 s on 16 vCPUs (AMD EPYC).", "r²SCAN+rVV10 single point (20 atoms, 81 k-points): 28 s on 16 vCPUs (AMD EPYC).", "Together these used 13 vCPU-minutes."]}}